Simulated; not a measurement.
{"formula": "Fe2As3Se", "space_group": "Pm", "property": "relaxed structure and formation energy", "method": {"name": "r²SCAN", "program": "dft", "known_error": "On magnetic metals in our tests, it missed measured formation enthalpies by 0.08 eV per atom and volumes by 2% on average. Its competing phases and elements may have used any of our builds. Put on one zero, their energies agreed within 0.13 meV per atom in nine of ten, but about one magnetic run in fifty ended in another state."}, "notes": ["A learned potential took the relaxation's first steps, and DFT finished it. No distortion of lower symmetry was looked for, except any that an order of spins or orbitals brings, so the crystal may be unstable against one.", "The hull is built from a list of measured and predicted phases of these elements, in the same method. Most of those were relaxed by a learned potential and then loosely by DFT, which in a few left the potential's cell as it was.", "In our tests the cohesive energies of 22 transition metals missed by 0.4 eV per atom on average, and a compound carries its elements' errors in proportion.", "The states at the Fermi level are averaged over about 0.1 eV.", "A label such as Fe1 counts that element's sites, in the structure's order.", "Our list of phases has no other structure of this formula, so none was compared.", "r²SCAN can give a metal moments that are too large, or that the real one lacks, and can choose the wrong order."], "values": {"formation_energy_eV_per_atom": -0.178, "energy_above_hull_meV_per_atom": 31, "cohesive_energy_eV_per_atom": 3.59, "band_gap_eV": 0.0, "states_at_fermi_level_per_eV_per_atom": 0.2, "unenhanced_sommerfeld_coefficient_mJ_per_K2_per_mol_of_atoms": 0.46, "density_g_per_cm3": 7.31, "volume_Å3_per_atom": 15.72, "magnetic_order": "ferrimagnetic", "kind_of_order_is_decided_in_this_method": true, "net_moment_μB_per_formula_unit": 0.13, "dimensions_of_bonding": 3, "is_polar": true, "nearest_neighbours_Å": {"Fe–As": 2.33, "Fe–Se": 2.36}, "neighbours": {"Fe1": "2 Se at 2.36 Å and 4 As at 2.37 Å [FeSe₂As₄ octahedron, angles 82 to 98°]", "Fe2": "5 As (1 at 2.33, 2 at 2.38 and 2 at 2.39 Å) and 1 Se at 2.36 Å [FeAs₅Se octahedron, angles 81 to 99°]", "As1": "3 Fe (1 at 2.37 and 2 at 2.38 Å) and 1 As at 2.46 Å", "As2": "3 Fe (1 at 2.37 and 2 at 2.39 Å) and 1 As at 2.46 Å", "As3": "3 Fe (1 at 2.33 and 2 at 2.37 Å) and 1 Se at 2.55 Å", "Se": "3 Fe at 2.36 Å and 1 As at 2.55 Å"}, "shortest_distances_of_other_pairs_Å": {"Fe–Fe": 3.11}, "lowest_mixture_of_other_formulas": [{"formula": "FeAs2", "space_group": "Pnnm", "share_of_atoms": 0.6, "formation_energy_eV_per_atom": -0.134, "structure_is_from": "the Materials Project"}, {"formula": "Fe4Se5", "space_group": "P4/n", "share_of_atoms": 0.3, "formation_energy_eV_per_atom": -0.429, "structure_is_from": "our own calculations"}, {"formula": "As", "share_of_atoms": 0.1}], "energy_above_that_mixture_meV_per_atom": 31}, "structure": {"cell": {"a": 5.117, "b": 3.106, "c": 5.933, "beta": 90.48}, "sites": [["Fe", "1a", 0, 0, 0], ["Fe", "1b", 0.4962, 0.5, 0.4976], ["As", "1a", 0.1813, 0, 0.6332], ["As", "1a", 0.8138, 0, 0.3638], ["As", "1b", 0.6925, 0.5, 0.8539], ["Se", "1b", 0.3145, 0.5, 0.1308]], "relaxed_in": "r²SCAN", "before_relaxation": {"source": "a calculated one from the Open Quantum Materials Database", "space_group": "Pm", "cell": {"a": 5.198, "b": 3.035, "c": 5.943, "beta": 90.51}, "sites": [["Fe", "1a", 0, 0, 0], ["Fe", "1b", 0.4957, 0.5, 0.4969], ["As", "1a", 0.1806, 0, 0.6353], ["As", "1a", 0.814, 0, 0.3611], ["As", "1b", 0.6914, 0.5, 0.8504], ["Se", "1b", 0.3142, 0.5, 0.1328]]}}, "notes_on_the_results": {"notes": ["The formation energy is relative to ferromagnetic bcc Fe, black As (not its usual form) and trigonal Se."]}, "run_times": {"relaxation_and_ground_state": ["The learned potential PET-OMat, first guess at the structure, which DFT may not use (6 atoms): 10 s on 4 vCPUs (AMD EPYC).", "r²SCAN single point, 11 runs (6 atoms): from 12 s (480 k-points, light settings) to 65 s (432 k-points, spin-polarised, light settings) on 4 vCPUs (AMD EPYC), summing to 5.2 min.", "r²SCAN single point, 18 runs (spin-polarised): from 11 s (12 atoms, 240 k-points, light settings) to 22 s (6 atoms, 924 k-points) on 16 vCPUs (AMD EPYC), summing to 5.0 min.", "r²SCAN relaxation, 7 runs (spin-polarised): from 23 s (6 atoms, 384 k-points, 6 steps) to 77 s (12 atoms, 192 k-points, 7 steps) on 16 vCPUs (AMD EPYC), summing to 4.0 min.", "r²SCAN single point with band energies (6 atoms, 924 k-points, bands at 620 k-points, spin-polarised): 34 s on 16 vCPUs (AMD EPYC).", "Together these used 2.9 vCPU-hours."]}}